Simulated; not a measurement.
{"formula": "La3Mg3AuTl2", "space_group": "P-62m", "property": "Bader charges", "method": {"name": "r²SCAN, with Bader's analysis of the density", "program": "our DFT code", "known_error": "In our tests on over 100 crystals, our DFT code's and VASP's mean charges of an element differed by 0.01 e in the median, and by about 0.3 e at most, in perchlorates, where our DFT code's match a calculation with all the electrons."}, "notes": ["A Bader charge is not an oxidation state: in a salt it's usually smaller, and in an alloy it also counts how the atoms share the space.", "Our own script averages the atoms' charges, and gives any maximum of the density on a bond between two like atoms of a non-metal or metalloid to those atoms.", "Electrons between the atoms, as in an electride, count as an atom's unless the density has a maximum there.", "The values leave out spin–orbit coupling."], "structure": {"cell": {"a": 7.804, "c": 4.715}, "sites": [["La", "3f", 0.407, 0, 0], ["Mg", "3g", 0.7698, 0, 0.5], ["Au", "1a", 0, 0, 0], ["Tl", "2d", "1/3", "2/3", 0.5]], "relaxed_in": "r²SCAN", "starting_structure": "a calculated one from the Open Quantum Materials Database"}, "values": {"mean_charges_e": {"La": 1.35, "Mg": 1.23, "Au": -3.19, "Tl": -2.27}, "mean_basin_volumes_Å3": {"La": 26.0, "Mg": 10.6, "Au": 49.2, "Tl": 44.8}}, "ground_state": {"method": "r²SCAN", "program": "our DFT code", "energy_above_hull_meV_per_atom": 5, "magnetic_order": "none"}, "run_times": {"this_property": ["Our DFT code, r²SCAN single point with Bader charges (9 atoms, 539 k-points): 49 s on 4 vCPUs (Intel Xeon)."]}}